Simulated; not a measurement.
{"formula": "Ga2S3", "space_group": "P6_1", "property": "Seebeck coefficient against doping and temperature", "of": {"carriers": "electrons"}, "method": {"name": "Boltzmann equation at a constant relaxation time, on HSE06's bands with spin–orbit coupling, as our own script fitted them to its levels and r²SCAN's", "program": "The DFT code and BoltzTraP2 26.3.1", "known_error": "In our only tests with gaps over 1 eV in r²SCAN, on three oxides and TiCoSb, whose gaps reach 2.2 eV, it fell short of all 14 measured coefficients, typically by a third. Our checks add no k-points between the lines that a note describes, so a value can occasionally be off by several times what they show, above all where many bands cross near an edge, as in a supercell."}, "notes": ["Each mass is that of one parabolic band with as many electrons and the same conductivity or Seebeck coefficient.", "The values without an axis are for grains of all orientations side by side.", "While one sign of carrier conducts, the coefficient depends on how the relaxation time changes with energy, and not on its length. The second set of values has scattering in proportion to the density of states, which in doped crystals missed measurements by more, nearly always falling short, and sometimes had the wrong sign.", "Doping only moves the Fermi level in the static crystal's bands, which is crude at 10²¹ per cm³. Phonon drag and polarons are left out, and whether the crystal can be so doped or so heated isn't calculated.", "The remaining notes are on the crystal's structure and ground state.", "The gap in r²SCAN is typically 20 to 30% too narrow, by our tests."], "caution": "Some of these results are doubtful; see the notes after them.", "structure": {"cell": {"a": 6.477, "c": 18.14}, "sites": [["Ga", "6a", 0.0055, 0.3316, 0], ["Ga", "6a", 0.0183, 0.364, 0.6636], ["S", "6a", 0.0014, 0.3457, 0.872], ["S", "6a", 0.0149, 0.3337, 0.5363], ["S", "6a", 0.0138, 0.6744, 0.7113]], "relaxed_in": "r²SCAN", "starting_structure": "a calculated one from the Materials Cloud three-dimensional crystals database, as copied in the data set Massive Atomic Diversity"}, "values": {"net_doping_per_cm3": [1e+18, 1e+19, 1e+20, 1e+21], "seebeck_coefficient_microvolt_per_K": {"300 K": [-331, -150, null, null], "600 K": [-424, -233, -91, null], "900 K": [-493, -300, -146, -90]}, "seebeck_coefficient_with_scattering_by_density_of_states_microvolt_per_K": {"300 K": [-283, -109, null, null], "600 K": [-368, -179, null, null], "900 K": [-422, -228, -60, 56]}, "seebeck_coefficient_by_axis_microvolt_per_K": {"a": {"300 K": [-330, -150, -41, null], "600 K": [-422, -230, -84, null], "900 K": [-486, -292, -134, -82]}, "c": {"300 K": [null, null, null, null], "600 K": [-428, -237, null, null], "900 K": [-502, -309, null, null]}}, "conductivity_over_relaxation_time_1e18_per_ohm_m_s": {"300 K": [0.097, 0.94, 7.7, null], "600 K": [0.089, 0.87, 7.3, null], "900 K": [0.079, 0.77, 6.5, 33]}, "conductivity_over_relaxation_time_by_axis_1e18_per_ohm_m_s": {"a": {"300 K": [0.083, 0.81, 6.4, null], "600 K": [0.076, 0.74, 6.0, null], "900 K": [0.066, 0.64, 5.2, 22]}, "c": {"300 K": [null, null, 10, null], "600 K": [0.12, 1.1, 9.9, null], "900 K": [0.1, 1.0, null, null]}}, "fermi_level_above_the_conduction_band_bottom_eV": {"300 K": [-0.03, 0.05, 0.24, null], "600 K": [-0.12, 0.01, 0.23, null], "900 K": [-0.24, -0.06, 0.18, 0.5]}, "conductivity_mass_in_electron_masses": {"300 K": [0.29, 0.3, 0.37, null], "600 K": [0.32, 0.32, 0.39, null], "900 K": [0.36, 0.36, 0.44, 0.85]}, "seebeck_mass_in_electron_masses": {"300 K": [0.28, 0.28, null, null], "600 K": [0.29, 0.3, 0.35, null], "900 K": [0.33, 0.34, 0.42, 1.1]}, "highest_power_factor_over_relaxation_time_1e10_W_per_m_K2_s": {"300 K": null, "600 K": 18, "900 K": 27}, "doping_at_that_power_factor_per_cm3": {"300 K": null, "600 K": 7e+20, "900 K": 9e+20}, "seebeck_coefficient_at_that_power_factor_microvolt_per_K": {"300 K": null, "600 K": -76, "900 K": -94}, "with_a_coefficient_of_at_least_100_microvolt_per_K": {"highest_power_factor_over_relaxation_time_1e10_W_per_m_K2_s": {"300 K": null, "600 K": null, "900 K": 26}, "doping_at_that_power_factor_per_cm3": {"300 K": null, "600 K": null, "900 K": 7e+20}, "seebeck_coefficient_at_that_power_factor_microvolt_per_K": {"300 K": null, "600 K": null, "900 K": -100}}, "gap_of_these_bands_eV": 2.93}, "ground_state": {"method": "r²SCAN", "program": "dft", "energy_above_hull_meV_per_atom": 0, "magnetic_order": "none"}, "notes_on_the_results": {"notes": ["The bands are r²SCAN's, corrected by a fit to HSE06's own levels at 33 k-points. Near the edges the fit misses a point that is left out of it by about 2 meV, on average.", "The bands have a gap of 2.93 eV, against a gap of 2.31 eV in r²SCAN with spin–orbit coupling.", "The sums count the calculated bands' states within 1.2 eV of the band edges, with BoltzTraP2's limit on the Fermi function's argument (fd._FD_XMAX) set to 60. For the second set, our script finds the mean squared velocity at each energy in bins of 0.005 meV, on up to eight randomly shifted k-meshes.", "BoltzTraP2 interpolated the bands from 522 k-points that symmetry leaves distinct, and misses further points near the edges by about 1 meV. The crystal's lattice planes lie up to 18.1 Å apart, so each k-point near a band edge was put on a line of 16 across the zone, at right angles to those planes. As a check, the sums were repeated with lines of half as many, and with a Fourier series that is smoother from one line to the next, each time with other random shifts. That changes the given tables of Seebeck coefficients and conductivities by 5% or less, with a coefficient's size taken as at least 86 μV/K and at most 500. Any that it changes by over 5%, or doesn't give, is null, as is an axis's coefficient wherever its conductivity is. So is any mass or power factor that rests on one, or itself changes by over 10%, or whose best doping isn't settled.", "A Seebeck coefficient is also null where the Fermi level would lie over 0.5 eV beyond the gap, which wasn't calculated.", "The highest power factor is sought among the dopings of 10¹⁷ to 10²¹ per cm³ that give the coefficient the carriers' own sign, and leave the Fermi level within 0.5 eV of the gap. At 600 K it is still rising at one of those limits. At 600 and 900 K its coefficient is under 100 μV/K in size, so the carriers' own conduction of heat would leave a poor thermoelectric."]}, "run_times": {"this_property": ["r²SCAN+SOC single point with band energies, 7 runs (30 atoms, 32 k-points): from 30 s (bands at 3 k-points) to 2.4 min (bands at 55 k-points) on 16 vCPUs (AMD EPYC), summing to 11 min.", "Gaussian-process model of a hybrid's correction to the bands, 3 runs: 2 s each on 4 vCPUs (Intel Xeon), summing to 6 s.", "HSE06+SOC single point with band energies, 5 runs (30 atoms, 9 k-points, bands at 6 k-points, light settings): 6.0 to 7.6 min each on 32 vCPUs (AMD EPYC), summing to 34 min.", "r²SCAN+SOC single point with band energies, 7 runs (30 atoms, 32 k-points): from 3.6 min (bands at 52 k-points) to 6.5 min (bands at 51 k-points) on 16 vCPUs (Intel Xeon), summing to 37 min.", "BoltzTraP2, band interpolation and Boltzmann transport, 3 runs (30 atoms): from 42 s (44 bands, 290 irreducible k-points) to 59 s (46 bands, 522 irreducible k-points) on 4 vCPUs (AMD EPYC), summing to 2.6 min.", "Together these used 31 vCPU-hours."]}}